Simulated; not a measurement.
{"material": "amorphous Ta₀.₇Ho₀.₃O₂.₂ on GaN", "family": "amorphous insulators on GaN and silicon carbide", "design": {"channel": "GaN", "host": "Ta", "guest": "Ho", "share": 0.3, "nitrogen": 0}, "what": "one cell of amorphous Ta₀.₇Ho₀.₃O₂.₂", "formula": "Ho9Ta21O66", "method": "Quenched from the melt with the learned potential PET-MAD, which also gave the vibrations, and relaxed with its cell in r²SCAN (our DFT code). The gap with vibrations is from one snapshot, so its difference from the gap at rest is noisy. A gap is at Γ. It passes over one filled level for every 20 anions, and up to as many empty ones that are spread over fewer than ten atoms. The optical permittivity is from r²SCAN in VASP.", "check_against_measurements": {"summary": "Barriers for holes were compared with 18 photoemission values from three groups, mostly of simple oxides on GaN. A change of insulator within one group's values was 0.63 eV off, against 1.03 eV for predicting no change, but among the metal oxides alone it was hardly better than predicting no change. Barriers for electrons failed the same check (1.6 eV off, no better than no change), and oxynitrides, the interface's own dipole and the other properties are unchecked.", "properties": {"barrier for holes": {"bar": "missed, with an error in a change of 0.63 eV, where 0.5 was allowed and predicting no change gives 1.03", "least_change_taken_as_resolved": "0.65 eV"}}, "failed": {"barrier for electrons": "an error in a change of 1.63 eV, against a bar of 0.50 and 1.60 for predicting no change"}}, "known_limit": "Against 12 measured cases on GaN and SiC, ten of this method's conduction edges were within about 0.8 eV, as often high as low. MgO's was about 3 eV too low, and that of an oxide of Al and Ti 1.5 eV too high. So a change in the barrier for electrons between insulators was no better than predicting none. Where our DFT code holds a lanthanide's 4f shell in the core, it uses pslibrary's PAW files with an added f projector. That projector was set by agreement with VASP, so a repeat in VASP isn't wholly independent.", "caveats": ["The learned potential treated Ho as Y. DFT has Ho with its 4f shell in the core, so the edges leave out any 4f levels.", "By our own rule, a cell is partly crystallised if its cations' strongest Bragg peak is over half a perfect crystal's. Glassy ones have 0.15 to 0.4 of it, and some lie between.", "The hybrid's gaps of these glasses can miss those of real films by about 2 eV either way. Silica's is 9.9 eV against a measured 8.9 (Afanas'ev and Stesmans, 2000), and MgO's barriers on GaN are 2.3 eV for holes and 0.1 for electrons, against a measured 1.2 and 2.8 (Supardan and colleagues, 2019)."], "quench_ps": 14.1, "partly_crystallised": false, "density_g_cm3": 7.487, "optical_permittivity_zz": 3.713, "gap_ev": {"r2scan": 4.165, "hse06": 5.24, "dielectric_dependent_pbe0": 6.189, "dielectric_dependent_pbe0_with_vibrations": 5.938}, "cations": {"Ho": {"anions_around": 6.889, "median_bond_angstrom": 2.306}, "Ta": {"anions_around": 5.571, "median_bond_angstrom": 1.964}}, "largest_force_left_ev_angstrom": 0.053, "structure_from_learned_potential": {"lattice_angstrom": [[11.252, 0.0, 0.0], [0.0, 11.252, 0.0], [0.0, 0.0, 11.252]], "sites_fractional": [["Ho", 0.415, 0.2386, 0.646], ["O", 0.9278, 0.5862, 0.0141], ["O", 0.579, 0.6012, 0.7886], ["O", 0.8557, 0.2666, 0.8919], ["Ta", 0.1967, 0.6595, 0.2287], ["Ta", 0.2783, 0.7491, 0.9677], ["Ta", 0.5188, 0.0615, 0.1639], ["Ta", 0.4626, 0.8064, 0.3673], ["O", 0.5996, 0.8988, 0.4851], ["O", 0.9202, 0.4396, 0.331], ["O", 0.442, 0.5065, 0.9502], ["Ta", 0.855, 0.713, 0.9304], ["O", 0.5487, 0.4702, 0.2468], ["O", 0.6372, 0.867, 0.7348], ["O", 0.2294, 0.044, 0.3142], ["Ta", 0.173, 0.3073, 0.8728], ["Ta", 0.043, 0.8918, 0.0153], ["O", 0.5642, 0.3267, 0.7795], ["Ho", 0.0545, 0.936, 0.3465], ["O", 0.6609, 0.5031, 0.5032], ["O", 0.2382, 0.6149, 0.5507], ["O", 0.1109, 0.1568, 0.9452], ["O", 0.4536, 0.1184, 0.4476], ["O", 0.1999, 0.9072, 0.9508], ["O", 0.4676, 0.9409, 0.2621], ["Ho", 0.9131, 0.6283, 0.222], ["O", 0.8548, 0.3178, 0.5647], ["O", 0.213, 0.1789, 0.5339], ["Ta", 0.813, 0.4424, 0.4607], ["Ho", 0.8079, 0.0139, 0.14], ["Ho", 0.2062, 0.1424, 0.1287], ["O", 0.7196, 0.1054, 0.5129], ["O", 0.4411, 0.7883, 0.9565], ["O", 0.0196, 0.2016, 0.3362], ["Ho", 0.713, 0.2157, 0.6845], ["Ho", 0.3819, 0.4343, 0.1191], ["O", 0.9211, 0.0158, 0.9608], ["Ta", 0.2631, 0.4812, 0.4615], ["O", 0.3599, 0.037, 0.6478], ["O", 0.8753, 0.097, 0.7125], ["Ta", 0.5106, 0.9436, 0.6324], ["O", 0.9785, 0.811, 0.8737], ["O", 0.4739, 0.6531, 0.4506], ["O", 0.0466, 0.7595, 0.6391], ["O", 0.2207, 0.3116, 0.2291], ["O", 0.286, 0.3278, 0.76], ["Ta", 0.5584, 0.7575, 0.8328], ["O", 0.2693, 0.3137, 0.0079], ["O", 0.3831, 0.0907, 0.0805], ["O", 0.2367, 0.6939, 0.8262], ["O", 0.3826, 0.8792, 0.5038], ["O", 0.5894, 0.2822, 0.5466], ["Ta", 0.7757, 0.9555, 0.4365], ["O", 0.3764, 0.3857, 0.5201], ["Ta", 0.9015, 0.4107, 0.9914], ["Ta", 0.9002, 0.7041, 0.6188], ["O", 0.2964, 0.62, 0.0862], ["O", 0.6321, 0.0031, 0.0635], ["O", 0.8352, 0.6645, 0.7672], ["O", 0.4283, 0.8142, 0.7219], ["O", 0.3133, 0.7675, 0.297], ["O", 0.0652, 0.7397, 0.3075], ["O", 0.5678, 0.0877, 0.6959], ["O", 0.6934, 0.7534, 0.946], ["O", 0.5771, 0.3533, 0.0399], ["Ta", 0.5997, 0.5814, 0.3604], ["O", 0.0491, 0.9952, 0.1506], ["Ta", 0.5822, 0.4497, 0.8863], ["Ho", 0.2423, 0.7835, 0.636], ["Ta", 0.6817, 0.3349, 0.1739], ["O", 0.7706, 0.2082, 0.1271], ["Ta", 0.9548, 0.142, 0.8486], ["O", 0.753, 0.4698, 0.9097], ["O", 0.7138, 0.3212, 0.3505], ["O", 0.9118, 0.5594, 0.5417], ["Ta", 0.2847, 0.0449, 0.4752], ["O", 0.7927, 0.4538, 0.1348], ["O", 0.6829, 0.0503, 0.3061], ["Ta", 0.6059, 0.1876, 0.4125], ["O", 0.5414, 0.2184, 0.2394], ["O", 0.132, 0.7543, 0.0869], ["O", 0.9269, 0.0222, 0.4763], ["O", 0.854, 0.9, 0.298], ["O", 0.0459, 0.4203, 0.896], ["O", 0.9907, 0.3319, 0.1134], ["Ho", 0.0134, 0.1913, 0.5468], ["O", 0.8138, 0.8114, 0.5279], ["O", 0.0654, 0.2234, 0.7431], ["Ta", 0.0633, 0.348, 0.2774], ["O", 0.1199, 0.3956, 0.4441], ["O", 0.7677, 0.6, 0.3407], ["O", 0.0881, 0.5303, 0.2123], ["O", 0.3001, 0.5324, 0.3036], ["O", 0.8943, 0.8051, 0.0821], ["O", 0.59, 0.7333, 0.2786], ["O", 0.1624, 0.934, 0.5147]]}, "structure_after_r2scan": {"lattice_angstrom": [[11.243, -0.389, -0.306], [-0.389, 11.107, -0.065], [-0.306, -0.065, 11.283]], "sites_fractional": [["Ho", 0.4317, 0.2521, 0.6436], ["O", 0.9375, 0.5716, 0.9889], ["O", 0.5437, 0.6208, 0.8084], ["O", 0.8975, 0.2899, 0.9118], ["Ta", 0.1852, 0.6661, 0.2244], ["Ta", 0.2716, 0.7519, 0.9687], ["Ta", 0.503, 0.0398, 0.1627], ["Ta", 0.4586, 0.8062, 0.3841], ["O", 0.5873, 0.9066, 0.4896], ["O", 0.9491, 0.4623, 0.3359], ["O", 0.4424, 0.4741, 0.9749], ["Ta", 0.8293, 0.6887, 0.9243], ["O", 0.514, 0.4706, 0.2553], ["O", 0.6298, 0.8751, 0.7301], ["O", 0.2066, 0.0409, 0.3157], ["Ta", 0.2059, 0.282, 0.8817], ["Ta", 0.0383, 0.8876, 0.0003], ["O", 0.5911, 0.3565, 0.764], ["Ho", 0.0367, 0.9261, 0.3374], ["O", 0.6744, 0.5107, 0.4965], ["O", 0.2468, 0.6404, 0.5783], ["O", 0.1154, 0.134, 0.943], ["O", 0.4449, 0.1144, 0.4178], ["O", 0.1919, 0.9023, 0.9336], ["O", 0.4565, 0.901, 0.2493], ["Ho", 0.9021, 0.6089, 0.1945], ["O", 0.8658, 0.3302, 0.5496], ["O", 0.2126, 0.183, 0.5316], ["Ta", 0.8233, 0.4479, 0.4393], ["Ho", 0.7807, 0.9566, 0.0941], ["Ho", 0.1887, 0.1421, 0.1447], ["O", 0.7211, 0.1155, 0.4959], ["O", 0.4372, 0.7938, 0.9715], ["O", 0.0244, 0.2287, 0.3587], ["Ho", 0.7203, 0.2435, 0.6641], ["Ho", 0.3538, 0.4398, 0.1404], ["O", 0.9098, 0.0073, 0.9446], ["Ta", 0.2934, 0.5213, 0.4847], ["O", 0.3632, 0.0521, 0.6398], ["O", 0.8685, 0.1254, 0.7098], ["Ta", 0.5097, 0.9555, 0.6372], ["O", 0.9638, 0.7935, 0.8723], ["O", 0.4459, 0.6327, 0.4351], ["O", 0.0305, 0.7818, 0.6519], ["O", 0.2431, 0.3067, 0.2576], ["O", 0.3301, 0.2999, 0.7875], ["Ta", 0.5484, 0.7798, 0.8472], ["O", 0.2854, 0.2825, 0.0311], ["O", 0.355, 0.0633, 0.1011], ["O", 0.2322, 0.6863, 0.8279], ["O", 0.3761, 0.8762, 0.5134], ["O", 0.5894, 0.2886, 0.5224], ["Ta", 0.7654, 0.9585, 0.423], ["O", 0.3885, 0.419, 0.5582], ["Ta", 0.9887, 0.4083, 0.0255], ["Ta", 0.8832, 0.7158, 0.6196], ["O", 0.2916, 0.6256, 0.0932], ["O", 0.5948, 0.9914, 0.0462], ["O", 0.8042, 0.6594, 0.7548], ["O", 0.4158, 0.8486, 0.7445], ["O", 0.2915, 0.7665, 0.3154], ["O", 0.046, 0.7248, 0.2923], ["O", 0.5775, 0.1082, 0.6873], ["O", 0.6991, 0.7986, 0.945], ["O", 0.6271, 0.333, 0.0104], ["Ta", 0.5975, 0.5758, 0.361], ["O", 0.039, 0.9823, 0.1447], ["Ta", 0.5779, 0.4589, 0.8984], ["Ho", 0.2278, 0.8083, 0.6569], ["Ta", 0.7151, 0.2919, 0.1473], ["O", 0.7863, 0.1571, 0.116], ["Ta", 0.9562, 0.1488, 0.8532], ["O", 0.711, 0.5586, 0.9626], ["O", 0.7269, 0.3177, 0.3292], ["O", 0.908, 0.5805, 0.5318], ["Ta", 0.2761, 0.0486, 0.474], ["O", 0.8409, 0.4116, 0.124], ["O", 0.6526, 0.0359, 0.3005], ["Ta", 0.6024, 0.1865, 0.3919], ["O", 0.5546, 0.2103, 0.2122], ["O", 0.1293, 0.758, 0.0804], ["O", 0.9231, 0.0249, 0.4664], ["O", 0.8332, 0.9056, 0.2823], ["O", 0.1183, 0.4182, 0.9193], ["O", 0.0436, 0.2911, 0.1292], ["Ho", 0.0137, 0.1953, 0.5509], ["O", 0.7987, 0.8163, 0.5183], ["O", 0.0786, 0.2231, 0.7504], ["Ta", 0.099, 0.367, 0.3063], ["O", 0.1489, 0.4156, 0.4694], ["O", 0.7538, 0.5683, 0.3005], ["O", 0.0751, 0.5124, 0.1652], ["O", 0.2544, 0.5306, 0.3075], ["O", 0.8893, 0.7833, 0.0766], ["O", 0.6043, 0.7436, 0.325], ["O", 0.1541, 0.9303, 0.5104]]}, "run_times": ["r²SCAN and HSE06 on the channel's crystal in our DFT code (4 atoms): 11 s on 16 vCPUs (Intel Xeon).", "melt, quench and vibrations of the glass with PET-MAD, 6 runs (96 atoms): 1,197 to 1,975 s each on 4 vCPUs (AMD EPYC).", "r²SCAN relaxation of the glass in our DFT code, 6 runs (96 atoms): 202 to 640 s each on 16 vCPUs (AMD EPYC, Intel Xeon).", "levels of the glass in our DFT code, once with HSE06 and twice with dielectric-dependent PBE0, 6 runs (96 atoms): 179 to 404 s each on 16 vCPUs (AMD EPYC, Intel Xeon).", "melt and quench of the insulator on the channel with PET-MAD, 10 runs (273 atoms): 1,028 to 1,624 s each on 16 vCPUs (AMD EPYC).", "r²SCAN relaxation of the stack in our DFT code, 10 runs (363 atoms): 304 to 874 s each on 16 vCPUs (AMD EPYC, Intel Xeon)."]}